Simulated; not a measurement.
{"formula": "RbBaCoH6", "space_group": "F-43m", "property": "refractive index and optical absorption", "method": {"name": "r²SCAN by independent particles, moved to HSE06's gap, without excitons, local fields, phonons or spin–orbit coupling", "program": "dft"}, "notes": ["The onsets share the error of HSE06's gap. In our tests on eight compounds of Cr, Fe, Co or Ni without moments, HSE06's gap was always wider than the measured one, by 0.5 to 2.3 eV, about as much as it lay above plain r²SCAN's.", "The remaining notes are on the crystal's structure and ground state.", "The gap in r²SCAN is typically 20 to 30% too narrow, by our tests."], "caution": "Some of these results are doubtful; see the notes after them.", "structure": {"cell": {"a": 7.959}, "sites": [["Rb", "4a", 0, 0, 0], ["Ba", "4b", 0.5, 0.5, 0.5], ["Co", "4c", 0.25, 0.25, 0.25], ["H", "24g", 0.0549, 0.25, 0.25]], "relaxed_in": "r²SCAN", "starting_structure": "a calculated one, made by putting other elements into a structure from the Materials Project or the Crystallography Open Database and relaxing it with the learned potential PET-OMat"}, "values": {"refractive_index_at_long_wavelengths": 1.78, "electronic_permittivity": 3.18, "refractive_index_at_589_nm": 1.82, "abbe_number": 34, "onset_of_direct_absorption_at_1_per_μm_eV": 4.43, "onset_above_band_gap_eV": 0.19, "onset_of_direct_absorption_at_10_per_μm_eV": 5.97, "direct_absorption_at_589_nm_per_μm": 0, "efficiency_of_an_ideal_solar_cell_0.5_μm_thick_by_direct_absorption_percent": 0.0}, "ground_state": {"method": "r²SCAN", "program": "dft", "energy_above_hull_meV_per_atom": 0, "magnetic_order": "none"}, "notes_on_the_results": {"notes": ["The shift to HSE06's gap, of 1.95 eV, is probably set by d or f levels. It would then be false for the other transitions, and this spectrum far from the real one.", "Every transition is moved up by 1.95 eV, which makes the least direct gap 4.30 eV, as in HSE06. The band gap in HSE06 is 4.24 eV, and without phonons nothing is absorbed between the two.", "The transition across r²SCAN's least direct gap, at X, is weak: its Kane energy 2|p|²/m is 0.03 eV, as a mean over polarisations. That is summed over the 2 transitions within about 0.03 eV of the lowest. The first transition at that point whose mean Kane energy is 1 eV or more lies 2.41 eV higher.", "Up to 11 eV, the mean ε₂, smoothed by 0.1 eV, has peaks of 4.7 at 6.7 eV, 7.0 at 7.3 eV, 3.5 at 8.8 eV and 3.8 at 9.6 eV.", "If this gap lies between the filled and the empty d levels of Co, HSE06 may overstate it, since in pyrite it sets such levels over 1 eV farther apart than GW does (Zhang and Jiang, 2021, Front. Chem. 9, 747972). The onsets would then be too high, and the index too low."], "on_the_method": {"known_error": "In our test on pyrite, in which so large a shift was set by d levels, this method put the edge of absorption over 1 eV too high."}}, "run_times": {"this_property": ["HSE06 single point (9 atoms, 4×4×4 k-mesh): 12 s on 16 vCPUs (Intel Xeon).", "r²SCAN single point with independent-particle optics (9 atoms, 5×5×5 k-mesh, 59 bands, k·p interpolation between the k-points): 23 s on 4 vCPUs (Intel Xeon).", "r²SCAN single point with independent-particle optics (9 atoms, 5×5×5 k-mesh, 1 k-point for the optics, 24 empty bands): 9 s on 4 vCPUs (Intel Xeon).", "Together these used 5.3 vCPU-minutes."]}}